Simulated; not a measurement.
{"formula": "Ti2Mo4Si5", "space_group": "Ibam", "property": "optical response and colour of a metal", "method": {"name": "r²SCAN", "program": "dft", "known_error": "In our tests on 21 metals, its reflectance near 633 nm missed the measured one by 4 percentage points in the median, but by 19 to 28 in copper, TiN and AuAl₂, and in an earlier test by 38 in VN."}, "notes": ["The spectrum is that of independent particles, without local fields or spin–orbit coupling. The free electrons' damping isn't calculated, but taken as 0.1 eV. The transitions between bands are smeared by 0.1 eV, and their lifetimes, which would smooth peaks and dips, are left out.", "A reflectance is a flat surface's at normal incidence, and the colour is that of its mirror reflection in daylight. They and ε are means over polarisations. The film is free-standing and has that mean ε, and the sunlight is AM1.5G. The sphere is far smaller than the wavelength, and a value for a range is a mean over photon energy.", "The lowest plasmon is taken as the first energy at which ε₁ rises through zero with an ε₂ under 2, or under 5 if that zero is sharp. The strongest peak of energy loss can lie far higher. Over 8 eV ε₁ often grazes zero, so the plasmon can be many eV wide, and another zero could have counted. Its energy hasn't been tested against measurement."], "values": {"unscreened_plasma_energy_of_free_electrons_eV": 2.59, "least_unscreened_plasma_energy_over_polarisations_eV": 1.73, "polarisation_of_plasmon_and_onset": "along c", "lowest_plasmon_eV": 20.91, "interband_onset_eV": null, "reflectance_percent": {"450 nm": 49, "550 nm": 50, "633 nm": 53, "650 nm": 54}, "permittivity_at_633_nm": {"ε1": 4.0, "ε2": 23}, "interband_ε2": {"0.5 eV": 61, "0.75 eV": 51, "1 eV": 33, "1.25 eV": 28, "1.5 eV": 24, "2 eV": 22, "3 eV": 18, "5 eV": 11}, "colour_CIELAB": {"L*": 76, "a*": 2, "b*": 1, "C*": 2}, "sunlight_absorbed_by_an_opaque_piece_percent": 45, "daylight_through_a_10_nm_film_percent": 22, "width_of_hyperbolic_range_eV": 0.0, "absorption_of_a_small_sphere_in_water_um2_per_um3": {"400 to 700 nm": 12, "700 to 1350 nm": 4.6}, "mean_interband_ε2_from_800_to_2500_nm": 38}, "structure": {"cell": {"a": 7.726, "b": 16.352, "c": 5.03}, "sites": [["Ti", "8j", 0.1155, 0.1419, 0], ["Mo", "8g", 0, 0.308, 0.25], ["Mo", "8j", 0.2497, 0.4366, 0], ["Si", "4a", 0, 0, 0.25], ["Si", "8j", 0.0824, 0.5628, 0], ["Si", "8j", 0.2053, 0.7877, 0]], "relaxed_in": "r²SCAN", "starting_structure": "a calculated one from the Open Quantum Materials Database"}, "ground_state": {"method": "r²SCAN", "program": "dft", "energy_above_hull_meV_per_atom": 14, "magnetic_order": "none"}, "notes_on_the_results": {"notes": ["The free electrons' plasma energy is 2.59 eV (2.1 along a, 1.7 along b and 3.6 along c). The plasmon is given for light polarised along c, where the crystal conducts best. That polarisation's ε₁ first rises through zero at 1.10 eV, but with an ε₂ of 26 that is too damped to count as a plasmon. The lowest zero that is sharp, or has little loss, is the plasmon at 20.91 eV.", "For light polarised along c, the ε₂ of the transitions between bands is already over 1 at 0.3 eV, the lowest energy that is looked at, so no onset is given. A clear window, in which it stays under 1 just above the plasmon, is looked for only where the plasmon lies under 5 eV.", "At 633 nm, depending on the polarisation, it reflects 55% along a, 54% along b and 51% along c, a contrast of 4 points.", "The absorption of a small sphere of it in water has no strong, clear peak between 0.5 and 5 eV, but rises to 40 μm² per μm³ by 5 eV. The sphere's plasmon needs ε₁ near −3.5 and a small ε₂.", "From 0.3 eV, the lowest energy that is looked at, to 1.10 eV, ε₁ is negative for one polarisation and positive for another, and that is the widest of several such stretches. But to count as hyperbolic it has to be larger in size than ε₂ in both, and no such range is 0.05 eV wide. Within that stretch it comes nearest at 0.52 eV, where ε is 26 + 74i along a, 16 + 60i along b and −41 + 60i along c."]}, "run_times": {"this_property": ["r²SCAN single point with independent-particle optics (22 atoms, 192 k-points, 96-point k-mesh for the optics, 260 bands, k·p interpolation between the k-points): 4.2 min on 4 vCPUs (Intel Xeon 6975P-C)."]}}